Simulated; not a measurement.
{"formula": "Zr2Ir2SbAs", "space_group": "Pm", "property": "refractive index and optical absorption", "method": {"name": "r²SCAN by independent particles, moved to HSE06's gap, without excitons, local fields, phonons or spin–orbit coupling", "program": "dft", "known_error": "In our tests on 54 crystals with direct gaps over 1.2 eV, it missed the refractive index measured below the gap by 3% on average, while Abbe numbers were about a quarter too high, and absorption near the edge was often only half the measured."}, "notes": ["The onsets share the error of HSE06's gap. In our tests on nine compounds of Pd, Pt or Ir without moments, none an oxide, fluoride or chloride, HSE06 missed the measured gap by 0.3 eV on average, either way.", "The remaining notes are on the crystal's structure and ground state.", "With spin–orbit coupling a gap in r²SCAN is usually too narrow, so it needn't be nearer the real one than the gap without."], "caution": "Some of these results are doubtful; see the notes after them.", "values": {"refractive_index_at_long_wavelengths": 3.81, "electronic_permittivity": 14.5, "refractive_index_at_589_nm": 4.47, "refractive_index_at_589_nm_by_polarisation": {"at 35° from a": 4.45, "at 16° from c": 4.47, "along b": 4.48}, "birefringence_at_long_wavelengths": 0.007, "birefringence_at_589_nm": 0.028, "abbe_number": null, "onset_of_direct_absorption_at_1_per_μm_eV": 1.51, "onset_above_band_gap_eV": 0.06, "onset_of_direct_absorption_at_10_per_μm_eV": 2.4, "direct_absorption_at_589_nm_per_μm": 6.8, "efficiency_of_an_ideal_solar_cell_0.5_μm_thick_by_direct_absorption_percent": 29.9}, "structure": {"cell": {"a": 10.792, "b": 4.408, "c": 10.792, "beta": 109.49}, "sites": [["Zr", "1a", 0, 0, 0], ["Zr", "1a", 0.2422, 0, 0.7452], ["Zr", "1a", 0.4895, 0, 0.4944], ["Zr", "1a", 0.7377, 0, 0.2504], ["Zr", "1b", 0.1228, 0.5, 0.3727], ["Zr", "1b", 0.3662, 0.5, 0.1248], ["Zr", "1b", 0.6126, 0.5, 0.8677], ["Zr", "1b", 0.8681, 0.5, 0.6249], ["Ir", "1a", 0.2448, 0, 0.4961], ["Ir", "1a", 0.4899, 0, 0.2494], ["Ir", "1a", 0.7418, 0, 0.9972], ["Ir", "1a", 0.9963, 0, 0.7514], ["Ir", "1b", 0.122, 0.5, 0.1243], ["Ir", "1b", 0.363, 0.5, 0.8688], ["Ir", "1b", 0.6135, 0.5, 0.6179], ["Ir", "1b", 0.864, 0.5, 0.3739], ["Sb", "1a", 0.4904, 0, 0.9969], ["Sb", "1a", 0.7422, 0, 0.7473], ["Sb", "1a", 0.9925, 0, 0.4972], ["Sb", "1b", 0.867, 0.5, 0.1228], ["As", "1a", 0.2443, 0, 0.2484], ["As", "1b", 0.1196, 0.5, 0.8727], ["As", "1b", 0.3671, 0.5, 0.6207], ["As", "1b", 0.6158, 0.5, 0.3738]], "relaxed_in": "r²SCAN", "starting_structure": "a calculated one from the Open Quantum Materials Database"}, "ground_state": {"method": "r²SCAN", "program": "dft", "energy_above_hull_meV_per_atom": 16, "magnetic_order": "none"}, "notes_on_the_results": {"notes": ["Every transition is moved up by 0.38 eV, which makes the least direct gap 1.45 eV, as in HSE06. That is also its band gap.", "The transition across r²SCAN's least direct gap, at Γ, is allowed: its Kane energy 2|p|²/m is 4.07 eV, as a mean over polarisations. That is summed over the 3 transitions within about 0.03 eV of the lowest.", "The polarisations' onsets lie close together: their spread, from where one reaches 1 per μm to where all do, is 0.01 eV.", "Up to 8 eV, the mean ε₂, smoothed by 0.1 eV, has peaks of 29 at 3.8 eV and 19 at 5.1 eV.", "Light of 589 nm lies above the direct gap, so the index there is the real part of a complex one, which we haven't tested and which can change fast with the wavelength. The mean index rises by 0.5516 from 656 to 486 nm, for an Abbe number of 6.3, which doesn't count, since the crystal absorbs at or near those wavelengths.", "Sunlight (AM1.5G) offers 30.8 mA/cm² above the band gap of 1.45 eV, of which a film 500 nm thick on a mirror, with no reflection at its front, absorbs 28.2. With only the radiative loss of a perfect absorber with that gap, a film's efficiency would be 29.9%.", "Spin–orbit coupling, which is left out, narrows the least direct gap by 0.18 eV, and may move the onsets by as much. The absorption at 589 nm could then be much stronger.", "The remaining notes are on the crystal's structure and ground state.", "The ground state's band edges weren't searched for again with spin–orbit coupling, so its gap with that may be too wide.", "Without spin–orbit coupling, a narrow gap in r²SCAN of a compound of Sb, Te, Hg or Tl can be too wide as well as too narrow."]}, "run_times": {"this_property": ["HSE06 single point with band energies (24 atoms, 48 k-points, bands at 4 k-points): 90 s on 32 vCPUs (AMD EPYC).", "r²SCAN single point with independent-particle optics (24 atoms, 40 k-points, 20-point k-mesh for the optics, 349 bands, k·p interpolation between the k-points): 5.1 min on 4 vCPUs (Intel Xeon).", "r²SCAN single point with independent-particle optics (24 atoms, 40 k-points, 1 k-point for the optics, 114 empty bands): 2.8 min on 4 vCPUs (Intel Xeon).", "Together these used 80 vCPU-minutes."]}}